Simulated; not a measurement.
{"formula": "CsBi3Se5", "space_group": "Pnma", "property": "an insulator's quasiparticle gap, as photoemission measures it", "method": {"name": "G₀W₀, starting from the crystal as relaxed in r²SCAN+rVV10", "program": "dft", "settings": {"start": "PBE"}, "as_run": ["G₀W₀ from PBE, by the DFT code, on the structure that r²SCAN+rVV10 relaxed in the DFT code, with the screening's full dependence on frequency and without spin–orbit coupling or phonons."], "by_quantity": ["band gap, least direct gap: G₀W₀ from PBE"], "in_general": "One step of many-body perturbation theory corrects a starting functional's band edges for screened exchange and correlation. Excitons, phonons and spin–orbit coupling, which usually lower absorption edges, are left out. Started from r²SCAN it averaged 0.1 eV above 24 simple solids' measured gaps, and started from HSE06 0.3, scattering by 0.2. From r²SCAN, shallow filled d levels left gaps too narrow, by 1.4 eV in CuCl and 0.5 in ZnO, probably partly because our basis is incomplete. The DFT code calculates the quasiparticle levels. Our own scripts extrapolate them in plane waves and k-points, interpolate the corrections onto the crystal's denser bands, and for heavy atoms may estimate spin–orbit coupling from its effect in r²SCAN.", "caveats": ["One step of GW depends on its start. From PBE it usually leaves gaps too narrow, most with shallow filled d levels, or where it more than doubles PBE's gap."]}, "notes": ["G₀W₀ from PBE, by the DFT code, on the structure that r²SCAN+rVV10 relaxed in the DFT code, with the screening's full dependence on frequency and without spin–orbit coupling or phonons."], "structure": {"cell": {"a": 22.584, "b": 4.148, "c": 12.421}, "sites": [["Cs", "4c", 0.2124, 0.25, 0.0108], ["Bi", "4c", 0.0252, 0.25, 0.1369], ["Bi", "4c", 0.1237, 0.25, 0.6968], ["Bi", "4c", 0.4254, 0.25, 0.9078], ["Se", "4c", 0.0623, 0.25, 0.9151], ["Se", "4c", 0.1558, 0.25, 0.4733], ["Se", "4c", 0.3004, 0.25, 0.2541], ["Se", "4c", 0.387, 0.25, 0.695], ["Se", "4c", 0.4805, 0.25, 0.1392]], "relaxed_in": "r²SCAN+rVV10", "starting_structure": "a measured one from the Crystallography Open Database"}, "values": {"band_gap_by_G₀W₀_from_PBE_in_eV": 1.53, "least_direct_gap_by_G₀W₀_from_PBE_in_eV": 1.68, "excess_of_the_least_direct_gap_over_the_band_gap_by_G₀W₀_from_PBE_in_eV": 0.15}, "notes_on_the_results": {"notes": ["Band gap by G₀W₀: 1.53 eV, indirect, from a point near k = (0, 0.17, 0.24) to the zone-boundary point k = (0, 0, 0.5). At their nearest, the two edges' k-points lie 0.30 Å⁻¹ apart. The least direct gap is 1.68 eV, at the zone-boundary point k = (0.5, 0, 0.5). Here k is in the reciprocal axes of the conventional cell.", "In PBE, G₀W₀'s two edge states lie 0.99 eV apart. With bare exact exchange in place of PBE's exchange and correlation they would lie 5.6 eV apart, so screening takes back 4.1 eV. The quasiparticles' weights Z are 0.74 at the top and 0.77 at the bottom.", "Convergence: 12 k-points, with the screening and the empty bands cut off at 100 eV, give an unconverged 1.42 eV. Extrapolating the mesh, from 6 and 12 points, changes that by −0.01 eV. Extrapolating the basis, by runs with harder PAW files and cutoffs of up to 220 eV on a coarser mesh, and by a remainder that is fitted to higher cutoffs in small cells, changes it by +0.12 eV. The numerical error is about ±0.06 eV, mostly from the basis.", "Spin–orbit coupling narrows r²SCAN's gap by 0.56 eV."], "on_the_method": {"caveats": ["The numerical error is about ±0.06 eV, mostly from the basis."], "uncertainty_of_the_calculation": {"band gap": "0.06 eV"}}}, "run_times": {"this_calculation": ["G₀W₀@PBE quasiparticle energies with their ground state, 6 runs (36 atoms): from 13 min (3 k-points, 2,910 bands, 100 eV screening cutoff) to 4.6 h (12 k-points, 2,910 bands, 100 eV screening cutoff) on 60 vCPUs, summing to 8.6 h.", "G₀W₀@PBE quasiparticle energies with their ground state (36 atoms, 2 k-points, 2,910 bands, 100 eV screening cutoff): 11 min on 16 vCPUs (AMD EPYC).", "G₀W₀@PBE quasiparticle energies with their ground state, out of memory (36 atoms, 2 k-points, 260 eV screening cutoff): 4 s on 60 vCPUs (AMD EPYC).", "r²SCAN+rVV10 single point with band energies, 2 runs (36 atoms, 10 k-points, bands at 2 k-points): 31 to 37 s each on 16 vCPUs (Intel Xeon).", "r²SCAN single point (36 atoms, 10 k-points): 27 s on 4 vCPUs (AMD EPYC).", "r²SCAN single point (36 atoms, 42 k-points): 28 s on 16 vCPUs (AMD EPYC).", "r²SCAN single point with band energies, 6 runs (36 atoms, 10 k-points): from 14 s (bands at 6 k-points) to 98 s (bands at 50 k-points) on 16 vCPUs, summing to 5.2 min.", "r²SCAN single point with band energies (36 atoms, 10 k-points, bands at 2 k-points): 40 s on 4 vCPUs (AMD EPYC).", "r²SCAN+SOC single point with band energies (36 atoms, 10 k-points, with a search for the band edges over many further k-points): 2.3 min on 16 vCPUs (Intel Xeon).", "Together these used 519 vCPU-hours."]}}